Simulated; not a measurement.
{"formula": "Fe3InSn5", "space_group": "P6/mmm", "property": "electric field gradients and quadrupole couplings", "method": {"name": "r²SCAN", "program": "dft", "known_error": "In our tests on 74 crystals, none a known magnet or with a U, 83 quadrupole couplings lay typically 10% from the measured ones, but small ones can be far off, and in four salts with nearly degenerate d orbitals Fe's Mössbauer splittings were mostly 1.6 to 3 times too large."}, "notes": ["The gradients are for atoms at rest. Vzz is the tensor's principal value of largest size. A coupling is the size of eQVzz/h, for the isotope's tabulated quadrupole moment Q (Stone, IAEA, INDC(NDS)-0833, 2021). A site's number counts its element's sites in the structure's order.", "Spin–orbit coupling is left out, which can move the gradients at and beside In and Sn. In our tests it moved some heavy elements' by next to nothing, and Bi's in Bi₂Se₃ by over half.", "The gradients are those of the magnetic state, whose order, uneven filling of the orbitals or slight distortion can give a site a gradient or an asymmetry that the structure's symmetry forbids. Where it makes a site's atoms differ, the largest is given. An NQR line leaves out the hyperfine field of that order, which would split it.", "The remaining notes are on the crystal's structure and ground state.", "r²SCAN puts the magnetic metals Cr, Fe and Co too low in energy beside many of their compounds, so one that has been made can seem unstable, most of all where that element is among its competing phases. r²SCAN puts grey tin, the reference for Sn, about 0.1 eV per atom too far below white tin, the metal (against the real difference in Mehl et al., arXiv:2010.07168). So a metal's formation energy can be about 0.1 eV too high for each Sn atom, as our fit to measured intermetallics also finds, with a wide scatter. That changes its energy above the hull only where elemental Sn is a competing phase.", "r²SCAN can give a metal moments that are too large, or that the real one lacks, and can choose the wrong order."], "caution": "Some of these results are doubtful; see the notes after them.", "structure": {"cell": {"a": 5.23, "c": 8.516}, "sites": [["Fe", "3f", 0.5, 0, 0], ["In", "1b", 0, 0, 0.5], ["Sn", "1a", 0, 0, 0], ["Sn", "4h", "1/3", "2/3", 0.2758]], "relaxed_in": "r²SCAN", "starting_structure": "a calculated one from the Open Quantum Materials Database"}, "values": {"sites": {"Fe": {"Vzz_1e21_V_per_m2": -5.44, "asymmetry": 0.81}, "In": {"Vzz_1e21_V_per_m2": -2.32, "asymmetry": 0.0, "Vzz_axis": "along c", "isotope": "115In", "quadrupole_coupling_size_MHz": 43.2, "highest_NQR_line_MHz": 7.2}, "Sn1": {"Vzz_1e21_V_per_m2": 39.1, "asymmetry": 0.0}, "Sn2": {"Vzz_1e21_V_per_m2": -14.0, "asymmetry": 0.0}}}, "ground_state": {"method": "r²SCAN", "program": "dft", "energy_above_hull_meV_per_atom": 128, "magnetic_order": "ferromagnetic"}, "notes_on_the_results": {"notes": ["By Löwdin's projections, In's p orbital along the axis of Vzz holds 0.43 electrons, and the two across it 0.41 each on average. These counts move charge from anions to cations, so they compare only between sites with like neighbours, and to about 0.03 electron. In our tests an imbalance of under 0.2 electron followed the gradient poorly.", "At Fe, Sn1 and Sn2, a coarser mesh of k-points may change the gradient by up to a quarter, or by 0.04 × 10²¹ V/m² where it is small.", "Where the asymmetry is near 1, Vzz's sign and axis say little."]}, "run_times": {"this_property": ["r²SCAN single point with electric field gradients, 2 runs (9 atoms, spin-polarised): 43 s (1,152 k-points) and 72 s (2,560 k-points) on 16 vCPUs.", "r²SCAN single point (9 atoms, 600 k-points, spin-polarised): 1.8 min on 4 vCPUs (Intel Xeon).", "Together these used 38 vCPU-minutes."]}}